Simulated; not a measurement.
{"formula": "MoOF", "space_group": "C2/m", "property": "relaxed structure and formation energy", "method": {"name": "r²SCAN+U+rVV10 (U = 2.7 eV on Mo)", "program": "our DFT code", "known_error": "On oxides and halides with a U in our tests, it missed measured formation enthalpies by 0.03 eV per atom and volumes by 2% on average; but in 131 F-rich crystals, r²SCAN+rVV10, mostly without a U, made every volume smaller than the measured one, by 6% on average. Its competing phases and elements may have used any of our builds. Put on one zero, their energies agreed within 0.13 meV per atom in nine of ten, but about one magnetic run in fifty ended in another state."}, "notes": ["The hull is built from a list of measured and predicted phases of these elements, in the same method. Most of those were relaxed by a learned potential and then loosely by DFT, which in a few left the potential's cell as it was.", "The energies of the metals with a U, and of O₂, F₂ and Cl₂, each have a shift that is fitted to measured formation enthalpies.", "In our tests on fluorides of Cr and Co, the method favoured the metal's higher valence by about 0.2 eV per metal atom, which bears on the energy above the hull.", "The formation energy is relative to Mo's fitted energy, O₂'s fitted energy and F₂'s fitted energy.", "In r²SCAN+U, our DFT code puts Mo₂O₃, of which our lists have no measured sample, 0.2 eV per Mo below a mixture of Mo and MoO₂, with the metal at its fitted energy. VASP, whose U acts on other orbitals, puts it 0.1 eV above. So the energy of a reaction in which trivalent Mo changes its valence is unsure by a few tenths of an eV per Mo, which can bear on the energy above the hull.", "Its gap is called direct or indirect in the zone of the magnetic cell, which is twice as large as the crystal's primitive cell and folds its bands.", "r²SCAN+U+rVV10 can choose the wrong magnetic order, or give one to a crystal that really has none."], "caution": "Some of these results are doubtful; see the notes after them.", "structure": {"cell": {"a": 9.784, "b": 3.331, "c": 5.854, "beta": 127.28}, "sites": [["Mo", "4i", 0.24, 0, 0.2589], ["O", "4i", 0.365, 0, 0.6938], ["F", "4i", 0.1368, 0, 0.7994]], "relaxed_in": "r²SCAN+U+rVV10 (U = 2.7 eV on Mo)", "before_relaxation": {"source": "a calculated one from the Alexandria database", "space_group": "C2/m", "cell": {"a": 10.792, "b": 3.387, "c": 5.92, "beta": 120.85}, "sites": [["Mo", "4i", 0.2443, 0, 0.2635], ["O", "4i", 0.3502, 0, 0.6765], ["F", "4i", 0.1483, 0, 0.8234]]}}, "values": {"formation_energy_eV_per_atom": -2.129, "energy_above_hull_meV_per_atom": 194, "band_gap_eV": 2.94, "gap_is_direct": false, "least_direct_gap_eV": 3.18, "density_g_per_cm3": 5.73, "volume_Å3_per_atom": 12.65, "magnetic_order": "antiferromagnetic", "kind_of_order_is_decided_in_this_method": true, "net_moment_μB_per_formula_unit": 0.0, "dimensions_of_bonding": 2, "is_polar": false, "nearest_neighbours_Å": {"Mo–O": 2.05, "Mo–F": 2.2}, "neighbours": {"Mo": "3 O (1 at 2.05 and 2 at 2.06 Å) and 3 F (2 at 2.20 and 1 at 2.23 Å)", "O": "3 Mo (1 at 2.05 and 2 at 2.06 Å)", "F": "3 Mo (2 at 2.20 and 1 at 2.23 Å)"}, "shortest_distances_of_other_pairs_Å": {"Mo–Mo": 3.18}, "lowest_mixture_of_other_formulas": [{"formula": "Mo2O3", "space_group": "R-3c", "share_of_atoms": 0.556, "formation_energy_eV_per_atom": -1.948, "structure_is_from": "OQMD"}, {"formula": "MoF3", "space_group": "R-3c", "share_of_atoms": 0.444, "formation_energy_eV_per_atom": -2.793, "structure_is_from": "the Materials Project"}], "energy_above_that_mixture_meV_per_atom": 194}, "notes_on_the_results": {"notes": ["DFT reaches this structure both by itself and after a learned potential has taken the relaxation's first steps. No distortion of lower symmetry was looked for, except any that an order of spins or orbitals brings, so the crystal may be unstable against one.", "Through its 3 O and 3 F, Mo shares edges with 6 Mo.", "The strongest bonds, judged by their lengths, form layers, and the shortest contact between those is F–F at 2.84 Å.", "Another structure of this formula, one built by analogy with a form of CrOF, in space group P2_1/c, lies 122 meV per atom below the crystal. That structure has a formation energy of −2.251 eV per atom and 12.7 Å³ per atom, and is listed with 12 atoms in its primitive cell. On its own mesh of k-points, that structure's gap is 3.0 eV in r²SCAN+U+rVV10 (a full calculation may find another magnetic order, and a gap that differs by about 1 eV).", "Occupations of the d shells' natural orbitals, out of 1 for each spin, with U = 2.7 eV on Mo: Mo, majority 0.99 × 2, 0.97, 0.29, 0.28 and minority 0.24, 0.22, 0.09 × 3.", "A U works against bonds between atoms of Mo or W, and favours moments in their place. In our tests the U stretched the Mo–Mo pairs of four halides 0.6 to 0.7 Å beyond their measured lengths, which r²SCAN alone missed by 0.2 to 0.3. It stretched two other crystals' by 0.2, and left several as they were. In this crystal, atoms of Mo or W have moments, and their polyhedra share edges or faces. Not all such neighbours really bond. But if these do, their moments, their couplings and the gap may be false, and a form with shorter bonds may be more stable. An oxide may also seem much more stable than it is: of 36 with such moments, the U lowered the energy above the hull in 28, and by over 100 meV per atom in 11.", "The gap in r²SCAN+U+rVV10 may be too narrow, but a U on Mo or W can also open a gap in a crystal that is really a metal."]}, "run_times": {"relaxation_and_ground_state": ["The learned potential PET-MAD, first guess at the structure, which DFT may not use (6 atoms): 21 s on 4 vCPUs (AMD EPYC).", "Our DFT code, r²SCAN+U+rVV10 single point, 21 runs: from 5 s (6 atoms, 135 k-points, light settings) to 17 s (12 atoms, 80 k-points, spin-polarised, light settings) on 4 vCPUs (AMD EPYC), summing to 4.4 min.", "Our DFT code, r²SCAN+U+rVV10 single point, 7 runs (12 atoms, spin-polarised, light settings): from 8 s (72 k-points) to 18 s (180 k-points) on 16 vCPUs (AMD EPYC), summing to 79 s.", "Our DFT code, r²SCAN+U+rVV10 search for the lowest filling of the orbitals (6 atoms, 36 k-points, spin-polarised, light settings): 78 s on 4 vCPUs (AMD EPYC).", "Our DFT code, r²SCAN+U+rVV10 relaxation, 8 runs: from 9 s (6 atoms, 135 k-points, spin-polarised, 2 steps) to 38 s (6 atoms, 512 k-points, spin-polarised, 15 steps) on 16 vCPUs (AMD EPYC), summing to 2.1 min.", "Our DFT code, r²SCAN+U+rVV10 relaxation, 3 runs (6 atoms): from 7 s (72 k-points, spin-polarised, 2 steps) to 25 s (135 k-points, 20 steps) on 4 vCPUs (AMD EPYC), summing to 48 s.", "Our DFT code, r²SCAN+U+rVV10 single point with band energies, 3 runs (12 atoms, 270 k-points, spin-polarised): from 9 s (bands at 11 k-points) to 16 s (bands at 128 k-points) on 16 vCPUs (AMD EPYC), summing to 40 s.", "Together these used 93 vCPU-minutes."]}}